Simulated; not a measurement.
{"formula": "EuFeOSe", "space_group": "P4/nmm", "property": "optical response and colour of a metal", "method": {"name": "r²SCAN", "program": "dft", "known_error": "In our tests on 21 metals, its reflectance near 633 nm missed the measured one by 4 percentage points in the median, but by 19 to 28 in copper, TiN and AuAl₂, and in an earlier test by 38 in VN."}, "notes": ["The spectrum is that of independent particles, without local fields or spin–orbit coupling. The free electrons' damping isn't calculated, but taken as 0.1 eV. The transitions between bands are smeared by 0.1 eV, and their lifetimes, which would smooth peaks and dips, are left out.", "A reflectance is a flat surface's at normal incidence, and the colour is that of its mirror reflection in daylight. They and ε are means over polarisations. The film is free-standing and has that mean ε, and the sunlight is AM1.5G. The sphere is far smaller than the wavelength, and a value for a range is a mean over photon energy. The dip is the lowest clear local minimum from 390 to 750 nm, and its place is only rough.", "These are the figures of the magnetic order that is given, and can change much with that order. The plasma energy and colour can be far off if the moments are false. r²SCAN misplaces the f levels of Eu, so the transitions from or to them are unreliable.", "The lowest plasmon is taken as the first energy at which ε₁ rises through zero with an ε₂ under 2, or under 5 if that zero is sharp. The strongest peak of energy loss can lie far higher. Over 8 eV ε₁ often grazes zero, so the plasmon can be many eV wide, and another zero could have counted. Its energy hasn't been tested against measurement.", "The remaining notes are on the crystal's structure and ground state.", "r²SCAN can make the volume of a compound of divalent Eu 5% too small. It also binds trivalent Eu too weakly, by about 0.6 eV for each Eu atom beyond its usual error, in our test against measurement.", "In square sheets of Fe in tetrahedra, r²SCAN gives moments that are too large, and often a gap. Real crystals with such sheets are mostly metals, with smaller moments or, as in FeSe and LiFeAs, no magnetic order.", "r²SCAN can give a metal moments that are too large, or that the real one lacks, and can choose the wrong order.", "r²SCAN puts the magnetic metals Cr, Fe and Co too low in energy beside many of their compounds, so this crystal's energy above the hull may be too high."], "caution": "The crystal's structure or ground state is in some doubt; see the notes after the results.", "values": {"unscreened_plasma_energy_of_free_electrons_eV": 1.17, "least_unscreened_plasma_energy_over_polarisations_eV": 0.54, "polarisation_of_plasmon_and_onset": "across c", "lowest_plasmon_eV": 14.94, "interband_onset_eV": null, "reflectance_percent": {"450 nm": 15, "550 nm": 24, "633 nm": 32, "650 nm": 31}, "permittivity_at_633_nm": {"ε1": 6.5, "ε2": 7.9}, "dip_in_reflectance": {"wavelength_nm": 460, "reflectance_percent": 15}, "interband_ε2": {"0.5 eV": 7.9, "0.75 eV": 7.7, "1 eV": 3.6, "1.25 eV": 3.1, "1.5 eV": 2.3, "2 eV": 8.3, "3 eV": 1.6, "5 eV": 7.9}, "colour_CIELAB": {"L*": 59, "a*": 5, "b*": 20, "C*": 20}, "sunlight_absorbed_by_an_opaque_piece_percent": 75, "daylight_through_a_10_nm_film_percent": 60, "width_of_hyperbolic_range_eV": 0.0, "absorption_of_a_small_sphere_in_water_um2_per_um3": {"400 to 700 nm": 12, "700 to 1350 nm": 4.2}, "mean_interband_ε2_from_800_to_2500_nm": 4.6}, "structure": {"origin_choice": 2, "cell": {"a": 3.928, "c": 9.228}, "sites": [["Eu", "2c", 0.25, 0.25, 0.3746], ["Fe", "2a", 0.75, 0.25, 0], ["O", "2b", 0.75, 0.25, 0.5], ["Se", "2c", 0.25, 0.25, 0.8272]], "relaxed_in": "r²SCAN", "starting_structure": "a guess, made by putting other elements into another crystal's structure, and relaxing or resizing it with learned potentials"}, "ground_state": {"method": "r²SCAN", "program": "dft", "energy_above_hull_meV_per_atom": 51, "magnetic_order": "ferrimagnetic"}, "notes_on_the_results": {"notes": ["The free electrons' plasma energy is 1.17 eV (1.4 across c and 0.5 along c). The plasmon is given for light polarised across c, where the crystal conducts best. That polarisation's ε₁ first rises through zero at 0.59 eV, but with an ε₂ of 7.7 that is too damped to count as a plasmon. The lowest zero that is sharp, or has little loss, is the plasmon at 14.94 eV.", "Up to 8 eV, the mean ε₂ of the transitions between bands has local peaks of 8.3 at 2.0 eV and 8.2 at 5.5 eV. For light polarised across c, the ε₂ of the transitions between bands is already over 1 at 0.3 eV, the lowest energy that is looked at, so no onset is given. A clear window, in which it stays under 1 just above the plasmon, is looked for only where the plasmon lies under 5 eV.", "At 633 nm, by axis, ε is 6.5 + 10i across c and 6.4 + 3.2i along c. Depending on the polarisation, it reflects 36% across c and 22% along c, a contrast of 14 points.", "Between 0.5 and 5 eV, a small sphere of it in water absorbs with its most prominent peak at 2.23 eV, where its cross-section for each volume is 20 μm² per μm³ and ε is 0.40 + 5.9i for the polarisation that absorbs most. By 5 eV that cross-section has risen further, to 26. The sphere's plasmon needs ε₁ near −3.5 and a small ε₂.", "From 0.3 eV, the lowest energy that is looked at, to 0.59 eV, ε₁ is negative for one polarisation and positive for another, and that is the widest of several such stretches. But to count as hyperbolic it has to be larger in size than ε₂ in both, and no such range is 0.05 eV wide. Within that stretch it comes nearest at 0.40 eV, where ε is −19 + 19i across c and 3.8 + 11i along c.", "The remaining notes are on the crystal's structure and ground state.", "Its Eu has a moment of about 6 μB, which marks it as trivalent, or nearly so. The real trivalent ion has no moment in its ground state, since its orbital moment, which is left out here, cancels its spin. r²SCAN also puts its one empty majority-spin 4f level at or just above the Fermi level, which closes any real gap or makes it far too narrow.", "r²SCAN puts europium's filled 4f states too high, which often closes a gap, and then makes its magnetic order unreliable."]}, "run_times": {"this_property": ["r²SCAN single point with independent-particle optics (8 atoms, 600 k-points, 300-point k-mesh for the optics, 136 bands, k·p interpolation between the k-points, spin-polarised): 3.9 min on 4 vCPUs (Intel Xeon)."]}}